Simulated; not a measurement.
{"formula": "CuP4S3Br", "space_group": "P-1", "property": "band gap", "method": {"name": "HSE06, without phonons or spin–orbit coupling, but for the values that name the coupling", "program": "dft", "known_error": "In our tests on 80 compounds of Cu or Ag, HSE06 missed the measured gap by 0.35 eV on average, and was usually too narrow."}, "notes": ["HSE06's band edges were sought on its k-mesh, at points where the ground state's bands lie at or near their edges, and where its own levels pointed to a narrower gap. So a place that symmetry doesn't fix is usually taken from those bands, and is only rough.", "Coordinates of k are in the reciprocal axes of the conventional cell."], "values": {"band_gap_eV": 2.93, "gap_type": "indirect", "valence_top_at": "zone-boundary point k = (0, 0, 0.5)", "conduction_bottom_at": "near k = (0.37, −0.54, 0.08)", "least_direct_gap_eV": 3.11, "least_direct_gap_at": "zone-boundary point k = (0, 0, 0.5)", "band_gap_with_spin_orbit_eV": 2.92}, "structure": {"cell": {"a": 6.328, "b": 9.208, "c": 15.535, "alpha": 98.8, "beta": 97.76, "gamma": 106.6}, "sites": [["Cu", "2i", -0.004, 0.1087, 0.292], ["Cu", "2i", 0.3546, 0.6582, 0.582], ["P", "2i", 0.0127, 0.8862, 0.3234], ["P", "2i", 0.1174, 0.1859, 0.1744], ["P", "2i", 0.1386, 0.3598, 0.0057], ["P", "2i", 0.1351, 0.5621, 0.3062], ["P", "2i", 0.154, 0.4468, 0.6215], ["P", "2i", 0.1931, 0.6851, 0.4503], ["P", "2i", 0.3476, 0.1114, 0.0925], ["P", "2i", 0.4661, 0.3443, 0.1865], ["S", "2i", 0.0834, 0.7305, 0.9113], ["S", "2i", 0.1344, 0.7419, 0.2381], ["S", "2i", 0.2219, 0.915, 0.4463], ["S", "2i", 0.2508, 0.1666, 0.9702], ["S", "2i", 0.2845, 0.2759, 0.6596], ["S", "2i", 0.4149, 0.4986, 0.1059], ["Br", "2i", 0.249, 0.3042, 0.4186], ["Br", "2i", 0.3772, 0.8882, 0.6917]], "relaxed_in": "r²SCAN+rVV10", "starting_structure": "a calculated one from the Materials Project"}, "ground_state": {"method": "r²SCAN+rVV10", "program": "dft", "energy_above_hull_meV_per_atom": 0, "band_gap_eV": 2.02, "magnetic_order": "none"}, "notes_on_the_results": {"notes": ["The gap with spin–orbit coupling is HSE06's, less the 0.01 eV that the coupling takes from the gap in r²SCAN on this structure."]}, "run_times": {"this_property": ["HSE06 single point with band energies (36 atoms, 8 k-points, bands at 7 k-points): 64 s on 32 vCPUs (AMD EPYC).", "r²SCAN single point, 2 runs (36 atoms): 9 s (12 k-points) and 31 s (64 k-points) on 16 vCPUs (AMD EPYC).", "r²SCAN single point with band energies, 2 runs (36 atoms, 12 k-points): 32 s (bands at 61 k-points) and 35 s (bands at 60 k-points) on 16 vCPUs (AMD EPYC).", "r²SCAN+SOC single point with band energies (36 atoms, 12 k-points, with a search for the band edges over many further k-points): 37 s on 16 vCPUs (AMD EPYC).", "Together these used 73 vCPU-minutes.", "Of these, the runs added for a study of the band edges with spin–orbit coupling (methods run: r²SCAN, r²SCAN+SOC) used 38 vCPU-minutes.", "A calculation may also rest on runs that weren't added for it."]}}